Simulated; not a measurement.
{"formula": "BaFe2P2", "space_group": "I4/mmm", "property": "vacancy", "of": {"defect": "Fe vacancy", "charge": 0}, "method": {"name": "r²SCAN supercell, relaxed in a fixed cell", "program": "dft", "known_error": "In 25 pure metals the vacancy's energy was 0.3 eV from the measured one on average and up to 1.1 eV off; no alloy or metallic compound was checked, and of magnetic compounds only two oxides, whose O vacancies were 0.3 and 0.9 eV too high."}, "notes": ["It is in an antiferromagnetic supercell of 60 atoms that repeats every 10.8 Å.", "In the compound the chemical potential of Fe is at most its element's, and wherever it is lower, the vacancy costs less by as much.", "The remaining notes are on the crystal's structure and ground state.", "In square sheets of Fe in tetrahedra, r²SCAN gives moments that are too large, and often a gap. Real crystals with such sheets are mostly metals, with smaller moments or, as in FeSe and LiFeAs, no magnetic order.", "r²SCAN can give a metal moments that are too large, or that the real one lacks, and can choose the wrong order."], "caution": "The crystal's structure or ground state is in some doubt; see the notes after the results.", "values": {"formation_energy_with_its_atom_put_in_its_element_eV": 1.28, "the_same_with_no_atom_moved_eV": 1.35, "element_as": "ferromagnetic bcc Fe (space group Im-3m)", "change_of_net_moment_muB": 2.8}, "structure": {"cell": {"a": 3.899, "c": 12.69}, "sites": [["Ba", "2a", 0, 0, 0], ["Fe", "4d", 0, 0.5, 0.25], ["P", "4e", 0, 0, 0.3472]], "relaxed_in": "r²SCAN", "starting_structure": "a measured one from the Crystallography Open Database"}, "ground_state": {"method": "r²SCAN", "program": "dft", "energy_above_hull_meV_per_atom": 0, "magnetic_order": "antiferromagnetic"}, "notes_on_the_results": {"notes": ["Relaxing moves the nearest atoms: 4 P by 0.03 Å outwards; 2 Fe by 0.01 Å inwards.", "A learned potential (PET-OMat) gave DFT its first guess. It also pushed the atoms around this vacancy to look for other minima, and the lowest that it reached in that way led DFT to the same energy as another starting structure.", "The remaining notes are on the crystal's structure and ground state.", "Its volume ends 5% larger than in the measured structure from which it began, which is beyond the usual error.", "In its magnetic order, a distortion strains the crystal by up to 1.8%, which is averaged out in the structure that is given."]}, "run_times": {"this_property": ["The learned potential PET-OMat, relaxations of a supercell with a vacancy (59 atoms, 1 defect position): 32 s on 16 vCPUs (AMD EPYC).", "r²SCAN relaxation in a fixed cell, 3 runs (16 k-points, spin-polarised): from 79 s (60 atoms, 3 steps) to 2.7 min (59 atoms, 7 steps) on 16 vCPUs (AMD EPYC), summing to 5.4 min.", "r²SCAN single point, 3 runs (spin-polarised): from 52 s (59 atoms, 16 k-points) to 3.6 min (59 atoms, 144 k-points) on 16 vCPUs (AMD EPYC), summing to 5.7 min.", "r²SCAN single point (10 atoms, 96 k-points, spin-polarised): 11 s on 4 vCPUs (AMD EPYC).", "Together these used 3.1 vCPU-hours.", "Its runs, timed or not, include those on the perfect crystal, but not any shared ones behind its element's energy."]}}